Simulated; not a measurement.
{"stack_from_the_bottom_up": "Ru(0001) | 4 atomic planes of Mo(110) | Ru(0001)", "subject": "The electrical resistance and the adhesion of a thin crystalline layer between two conductors, as at the floor of a via in a chip's wiring.", "series": ["Conductors on both sides of 4 atomic planes of Mo(110) (what changes is the conductor, and with it the match of the lattices)", "Films of Mo(110) between two crystals of Ru(0001) (what changes is the film's thickness)", "Liners between two crystals of Ru(0001) (what changes is the liner, which is one sheet, a film of about 1 nm, or a few such films)"], "method": {"structure": "Plane-wave PAW r²SCAN in our DFT code, at 0 K, with a smooth cutoff centred on 450 eV and no spin–orbit coupling. The slab has 206 atoms and 96 Å², with vacuum beyond it and a dipole correction. Its crystals share one plane lattice, at which each bulk was relaxed along the normal. Each lead's outer planes keep that bulk's spacing, and the upper ones move as one block. The rest was relaxed with 10 k-points in the plane and 0.2 eV of Gaussian smearing, without spin.", "search": "The learned potentials PET-MAD-XS and PET-MAD proposed forms, in 360 relaxations and short anneals. Those varied each crystal's translation and twin, and the number of each lead's atoms at its face (by whole formula units), which come from or go to its bulk. 2 of 2 independent searches ended within 0.01 J/m² of PET-MAD's lowest. r²SCAN relaxed 4 forms, and the lowest that kept both leads' crystals whole is given. The faces, their terminations and orientation, and the repeat were chosen, and not searched. The interfaces were kept sharp, so mixing and reaction weren't tried.", "resistance": "Landauer transmission at zero bias between two semi-infinite perfect crystals, from plane-wave PAW DFT in our DFT code, in r²SCAN, PBEsol and LAK (the meta-GGA of Lebeda, Aschebrock and Kümmel), all on one structure. The junction's potential comes from a slab of 371 atoms, with about 15 Å or more of each crystal, k-points that span 38 Å or more, a Gaussian smearing of 0.1 eV and no search for lower electronic states. Each crystal's potential comes from a bulk run of its own. The plane waves fade out smoothly around 450 eV in r²SCAN, 360 eV in PBEsol and 570 eV in LAK. The conductance per area, G, is averaged over the electrons' energies at 300 K, with the atoms at rest, and is summed over 50 inequivalent k-points in r²SCAN, on a fixed mesh of 12×8. With G₁ and G₂ the perfect crystals' ballistic conductances, the specific resistance is 1/G − (1/G₁ + 1/G₂)/2, a formula that takes the arriving electrons' directions to be randomised. 1 fΩ m² is 10⁻¹⁵ Ω m².", "adhesion": "The work of adhesion parts two materials. A bare lead is left with a perfect, pure face, for which any atoms come from or go to its bulk, and a film stays on its other side. The stack has the same layers from both ends, so only its upper side was parted. Each half keeps the stack's plane lattice, and was shaken and relaxed by r²SCAN, with no search for reconstructions. The energies are single points with 18 k-points and 0.15 eV of smearing, extrapolated to none, each with a search for lower electronic states, which tries other magnetic orders in r²SCAN only. PBEsol and RPBE use r²SCAN's structures, scaled evenly to their own mean volume of the two leads."}, "checks_and_errors": {"resistance": "This method missed its lab check. On sharp joins of 27 pairs of elemental metals, the main method differed from the resistances measured in cold, mostly sputtered multilayers by a factor of 1.8 on average, with 16 too high, and several off by over threefold. A magnet counted by a quarter of the sum of its two spins' resistances. Without the 4 pairs that mix most in those samples the mean factor was 1.6. Where two pairs' measurements differ by over 75%, it ordered them rightly 83% of the time. Through a layer of h-BN it was many orders of magnitude under the one measurement, whose transferred sheet may not have been in clean contact. We found no usable measurement for a conducting liner, a residue or a compound's join. As a second code, SIESTA with TBtrans repeated 88 of our smaller junctions in PBEsol, on the same structures and by the same formula. Of those, 53 had a liner or residue, and 81 were drawn at random. It gave no result on 2 more. It hadn't finished 2 more. Our DFT code's whole resistance differed from SIESTA's by a median 1.9%, and by at most 17%.", "adhesion": "Works of adhesion missed our lab check, on 12 similar pairs, nearly all with Cu. Clean cells at 0 K differed from the measurements, most of which were made hot, by 99% of their size on average (10 too high).", "our_tests_of_these_stacks": "In 12 stacks, longer leads with refined k-points moved the resistance by under 4%, but by 9% through graphene. In eight, denser k-points moved the work by under 1%. Relaxing 4 Å more of each lead moved the work by up to 3%, and the resistance by up to 4% in six joins and by 5, 9 and 21% through three crystalline films. In 11 such stacks drawn at random, a search of twice the effort from another seed found a form over 0.01 J/m² lower once, by 0.08 J/m². The match matters more: Mo(001) | TiN(001) | Mo(001) had about three times the resistance and twice the adhesion with Mo[100] along TiN[110], atom for atom, as with their cube axes aligned, at 8:9 cells.", "limits": "The film has no vacancies or grain boundaries, and its atoms are at rest, so it lacks a real film's own resistivity, and its resistance needn't rise with its thickness. A real liner is often amorphous, off its formula or oxidised. A small repeat has no widely spaced misfit dislocations, and fixes the crystals' orientation and strain."}, "layers_in_r²SCAN": {"lower Ru": {"crystal": "hcp", "surface_cells": 15, "principal_strains_in_the_plane_percent": [0.9, 0.2], "strain_along_the_normal_percent": -0.3}, "Mo": {"crystal": "bcc", "surface_cells": 14, "principal_strains_in_the_plane_percent": [-0.4, -1.8], "height_from_its_lowest_atom_to_its_highest_A": 6.89, "mean_and_largest_distance_of_an_atom_from_its_crystal's_site_A": [0.06, 0.17], "least_angle_between_its_closest_rows_and_those_of_the_crystal_below_deg": 11}, "upper Ru": {"crystal": "hcp", "surface_cells": 15, "principal_strains_in_the_plane_percent": [0.9, 0.2], "strain_along_the_normal_percent": -0.3, "least_angle_between_its_closest_rows_and_those_of_the_crystal_below_deg": 11}, "atoms_added_to_the_lower_and_the_upper_lead's_perfect_face": [0, 0]}, "resistance": {"by_method": {"r²SCAN": {"specific_resistance_fOhm_m2": 1.39, "conductance_per_fOhm_m2": 0.5026, "perfect_crystal's_ballistic_conductance_per_fOhm_m2": 1.67, "percent_of_channels_reflected": 69.9, "change_in_the_resistance_on_every_other_k_point_percent": -0.4}, "PBEsol": {"specific_resistance_fOhm_m2": 1.33, "conductance_per_fOhm_m2": 0.5182, "perfect_crystal's_ballistic_conductance_per_fOhm_m2": 1.66, "percent_of_channels_reflected": 68.7, "change_in_the_resistance_on_every_other_k_point_percent": -0.8}, "LAK": {"specific_resistance_fOhm_m2": 1.47, "conductance_per_fOhm_m2": 0.4843, "perfect_crystal's_ballistic_conductance_per_fOhm_m2": 1.68, "percent_of_channels_reflected": 71.2, "change_in_the_resistance_on_every_other_k_point_percent": 0.1}}, "range_across_methods_as_percent_of_their_mean": 10.3, "what_it_adds_to_a_via_of_10_by_10_nm_in_r²SCAN_ohm": 13.9}, "adhesion": {"Mo | upper Ru": {"work_of_adhesion_J_m2": {"r²SCAN": 4.97, "PBEsol": 5.25, "RPBE": 4.24}, "work_functions_of_the_parted_faces_in_r²SCAN_eV": {"lower half": 4.64, "upper half": 4.93}}}, "with_copper_for_comparison": {"Cu(111) | 4 atomic planes of Mo(110) | Cu(111)": {"specific_resistance_fOhm_m2": {"r²SCAN": 1.44, "PBEsol": 1.34, "LAK": 1.55}, "work_of_adhesion_J_m2": {"r²SCAN": 3.59, "PBEsol": 3.83, "RPBE": 2.86}}}, "bonds_and_charges_in_r²SCAN": {"lower Ru | Mo": {"spacing_of_the_two_first_layers_A": 2.28, "their_ranges_of_heights_A": [0.13, 0.11], "pairs_of_the_two_materials": {"Ru-Mo": {"shortest_A": 2.45, "within_3.48_A": {"per_nm2": 51.0, "mean_A": 2.91}}}, "atoms_at_the_interface": {"lower Ru": {"Ru": {"atoms": 15, "mean_bader_charge_e": -0.2}}, "Mo": {"Mo": {"atoms": 14, "mean_bader_charge_e": 0.2}}}}, "Mo | upper Ru": {"spacing_of_the_two_first_layers_A": 2.28, "their_ranges_of_heights_A": [0.1, 0.13], "pairs_of_the_two_materials": {"Mo-Ru": {"shortest_A": 2.45, "within_3.48_A": {"per_nm2": 51.0, "mean_A": 2.91}}}, "atoms_at_the_interface": {"Mo": {"Mo": {"atoms": 14, "mean_bader_charge_e": 0.2}}, "upper Ru": {"Ru": {"atoms": 15, "mean_bader_charge_e": -0.2}}}}, "the leads' deeper relaxed planes": {"lower Ru": {"Ru": {"atoms": 30, "mean_bader_charge_e": 0.0}}, "upper Ru": {"Ru": {"atoms": 30, "mean_bader_charge_e": 0.0}}}, "net_bader_charge_e_per_nm2": {"lower Ru": -3.1, "Mo": 6.2, "upper Ru": -3.1}}, "structure": {"about": "The relaxed slab. Its first 30 atoms and its next 30 are perfect crystal, which the lower and the upper lead continue.", "cell_A": [[8.1371, 0.0, 0.0], [1.4067, 11.8082, 0.0], [0.0, 0.0, 42.0]], "atoms_A": [["Ru", -0.001, 0.001, 8.624], ["Ru", 6.79, 2.363, 8.624], ["Ru", 5.444, 4.724, 8.624], ["Ru", 4.098, 7.086, 8.624], ["Ru", 2.752, 9.448, 8.624], ["Ru", 2.712, 0.001, 8.624], ["Ru", 1.366, 2.363, 8.624], ["Ru", 8.157, 4.724, 8.624], ["Ru", 6.81, 7.086, 8.624], ["Ru", 5.464, 9.448, 8.624], ["Ru", 5.424, 0.001, 8.624], ["Ru", 4.078, 2.363, 8.624], ["Ru", 2.732, 4.724, 8.624], ["Ru", 1.386, 7.086, 8.624], ["Ru", 8.177, 9.448, 8.624], ["Ru", 2.76, 11.02, 6.5], ["Ru", 8.145, 1.573, 6.5], ["Ru", 6.799, 3.935, 6.5], ["Ru", 5.452, 6.297, 6.5], ["Ru", 4.106, 8.658, 6.5], ["Ru", 5.473, 11.02, 6.5], ["Ru", 2.72, 1.573, 6.5], ["Ru", 1.374, 3.935, 6.5], ["Ru", 8.165, 6.297, 6.5], ["Ru", 6.819, 8.658, 6.5], ["Ru", 8.185, 11.02, 6.5], ["Ru", 5.432, 1.573, 6.5], ["Ru", 4.086, 3.935, 6.5], ["Ru", 2.74, 6.297, 6.5], ["Ru", 1.394, 8.658, 6.5], ["Ru", 0.761, 4.453, 32.678], ["Ru", 2.107, 2.092, 32.678], ["Ru", 4.86, 11.538, 32.678], ["Ru", 6.206, 9.177, 32.678], ["Ru", 7.552, 6.815, 32.678], ["Ru", 6.186, 4.453, 32.678], ["Ru", 7.532, 2.092, 32.678], ["Ru", 2.148, 11.538, 32.678], ["Ru", 3.494, 9.177, 32.678], ["Ru", 4.84, 6.815, 32.678], ["Ru", 3.473, 4.453, 32.678], ["Ru", 4.82, 2.092, 32.678], ["Ru", 7.572, 11.538, 32.678], ["Ru", 8.918, 9.177, 32.678], ["Ru", 2.127, 6.815, 32.678], ["Ru", 2.115, 3.664, 34.802], ["Ru", 3.462, 1.303, 34.802], ["Ru", 6.214, 10.749, 34.802], ["Ru", 7.56, 8.388, 34.802], ["Ru", 0.769, 6.026, 34.802], ["Ru", 7.54, 3.664, 34.802], ["Ru", 0.749, 1.303, 34.802], ["Ru", 3.502, 10.749, 34.802], ["Ru", 4.848, 8.388, 34.802], ["Ru", 6.194, 6.026, 34.802], ["Ru", 4.828, 3.664, 34.802], ["Ru", 6.174, 1.303, 34.802], ["Ru", 8.927, 10.749, 34.802], ["Ru", 2.136, 8.388, 34.802], ["Ru", 3.482, 6.026, 34.802], ["Ru", 2.732, 11.018, 15.036], ["Ru", 8.03, 1.502, 14.952], ["Ru", 6.884, 3.979, 14.951], ["Ru", 5.477, 6.239, 15.023], ["Ru", 4.154, 8.644, 14.999], ["Ru", 5.44, 11.069, 14.976], ["Ru", 2.636, 1.547, 14.98], ["Ru", 1.452, 3.856, 14.931], ["Ru", 8.283, 6.277, 15.047], ["Ru", 6.789, 8.581, 15.042], ["Ru", 8.073, 10.97, 15.027], ["Ru", 5.38, 1.66, 14.948], ["Ru", 4.134, 3.962, 14.963], ["Ru", 2.842, 6.227, 14.983], ["Ru", 1.442, 8.651, 15.066], ["Ru", 9.51, 11.776, 12.873], ["Ru", 6.772, 2.369, 12.842], ["Ru", 5.477, 4.718, 12.848], ["Ru", 4.123, 7.09, 12.873], ["Ru", 2.748, 9.451, 12.879], ["Ru", 2.679, -0.007, 12.845], ["Ru", 1.331, 2.33, 12.845], ["Ru", 8.202, 4.743, 12.858], ["Ru", 6.847, 7.074, 12.89], ["Ru", 5.467, 9.458, 12.889], ["Ru", 5.399, 0.017, 12.873], ["Ru", 4.052, 2.349, 12.822], ["Ru", 2.753, 4.713, 12.847], ["Ru", 1.419, 7.101, 12.884], ["Ru", 8.177, 9.424, 12.91], ["Ru", 2.749, 11.012, 10.746], ["Ru", 8.128, 1.558, 10.735], ["Ru", 6.811, 3.945, 10.739], ["Ru", 5.467, 6.303, 10.763], ["Ru", 4.112, 8.659, 10.75], ["Ru", 5.469, 11.018, 10.744], ["Ru", 2.708, 1.567, 10.738], ["Ru", 1.378, 3.931, 10.733], ["Ru", 8.182, 6.309, 10.752], ["Ru", 6.824, 8.654, 10.767], ["Ru", 8.172, 11.008, 10.758], ["Ru", 5.423, 1.572, 10.735], ["Ru", 4.096, 3.938, 10.746], ["Ru", 2.751, 6.301, 10.748], ["Ru", 1.398, 8.661, 10.754], ["Mo", 2.583, 0.118, 17.253], ["Mo", 3.02, 9.42, 17.277], ["Mo", 2.042, 6.94, 17.295], ["Mo", 1.171, 4.465, 17.295], ["Mo", 0.523, 1.918, 17.282], ["Mo", 9.168, 11.166, 17.27], ["Mo", 8.143, 8.615, 17.268], ["Mo", 7.14, 6.055, 17.28], ["Mo", 6.269, 3.474, 17.271], ["Mo", 5.555, 0.912, 17.289], ["Mo", 6.062, 10.242, 17.299], ["Mo", 5.112, 7.77, 17.312], ["Mo", 4.189, 5.277, 17.295], ["Mo", 3.402, 2.701, 17.206], ["Mo", 4.027, 0.582, 19.52], ["Mo", 4.533, 9.863, 19.543], ["Mo", 3.611, 7.34, 19.555], ["Mo", 2.736, 4.808, 19.536], ["Mo", 1.9, 2.284, 19.518], ["Mo", 2.431, 11.561, 19.519], ["Mo", 1.509, 9.036, 19.533], ["Mo", 8.731, 6.513, 19.547], ["Mo", 7.872, 3.968, 19.52], ["Mo", 7.04, 1.433, 19.506], ["Mo", 7.559, 10.692, 19.523], ["Mo", 6.629, 8.159, 19.538], ["Mo", 5.729, 5.63, 19.539], ["Mo", 4.876, 3.105, 19.523], ["Mo", 5.54, 0.988, 21.754], ["Mo", 6.024, 10.273, 21.763], ["Mo", 5.111, 7.744, 21.777], ["Mo", 4.245, 5.216, 21.783], ["Mo", 3.405, 2.693, 21.767], ["Mo", 2.516, 0.17, 21.75], ["Mo", 2.998, 9.455, 21.761], ["Mo", 2.108, 6.918, 21.782], ["Mo", 1.268, 4.392, 21.775], ["Mo", 0.41, 1.863, 21.767], ["Mo", 9.043, 11.15, 21.768], ["Mo", 8.118, 8.622, 21.78], ["Mo", 7.241, 6.066, 21.796], ["Mo", 6.411, 3.528, 21.784], ["Mo", 7.143, 1.462, 24.024], ["Mo", 7.526, 10.724, 24.034], ["Mo", 6.518, 8.159, 24.03], ["Mo", 5.651, 5.574, 24.032], ["Mo", 4.942, 3.018, 24.004], ["Mo", 4.043, 0.546, 23.997], ["Mo", 4.495, 9.882, 23.997], ["Mo", 3.568, 7.382, 24.016], ["Mo", 2.782, 4.8, 24.097], ["Mo", 1.964, 2.224, 24.041], ["Mo", 2.404, 11.53, 24.021], ["Mo", 1.425, 9.052, 24.015], ["Mo", 8.693, 6.572, 24.015], ["Mo", 8.046, 4.019, 24.018], ["Ru", 2.029, 3.643, 26.324], ["Ru", 3.423, 1.358, 26.323], ["Ru", 6.181, 10.679, 26.26], ["Ru", 7.675, 8.375, 26.259], ["Ru", 0.845, 5.951, 26.373], ["Ru", 7.423, 3.599, 26.349], ["Ru", 0.715, 1.31, 26.266], ["Ru", 3.543, 10.741, 26.304], ["Ru", 4.866, 8.339, 26.28], ["Ru", 6.276, 6.077, 26.352], ["Ru", 4.774, 3.755, 26.352], ["Ru", 6.058, 1.258, 26.272], ["Ru", 8.971, 10.75, 26.239], ["Ru", 2.232, 8.325, 26.324], ["Ru", 3.529, 6.06, 26.337], ["Ru", 0.724, 4.423, 28.457], ["Ru", 2.072, 2.087, 28.458], ["Ru", 4.861, 11.554, 28.412], ["Ru", 6.24, 9.169, 28.413], ["Ru", 7.596, 6.838, 28.444], ["Ru", 6.165, 4.464, 28.459], ["Ru", 7.495, 2.063, 28.429], ["Ru", 2.14, 11.548, 28.424], ["Ru", 3.516, 9.185, 28.43], ["Ru", 4.87, 6.813, 28.454], ["Ru", 3.446, 4.444, 28.479], ["Ru", 4.793, 2.112, 28.428], ["Ru", 7.57, 11.519, 28.393], ["Ru", 8.948, 9.197, 28.419], ["Ru", 2.147, 6.807, 28.455], ["Ru", 2.103, 3.659, 30.564], ["Ru", 3.457, 1.303, 30.558], ["Ru", 6.219, 10.747, 30.535], ["Ru", 7.576, 8.402, 30.551], ["Ru", 0.772, 6.024, 30.569], ["Ru", 7.522, 3.651, 30.568], ["Ru", 0.737, 1.297, 30.556], ["Ru", 3.506, 10.752, 30.552], ["Ru", 4.862, 8.396, 30.54], ["Ru", 6.206, 6.037, 30.562], ["Ru", 4.818, 3.664, 30.567], ["Ru", 6.159, 1.293, 30.544], ["Ru", 8.929, 10.754, 30.549], ["Ru", 2.145, 8.394, 30.554], ["Ru", 3.491, 6.03, 30.556]]}, "run_times": ["r²SCAN relaxation of a bulk crystal, in our DFT code, 2 runs (1 to 2 atoms): 4 to 7 s each on 8 vCPUs (AMD EPYC).", "r²SCAN relaxation of the bulk crystals on their common plane lattice, in our DFT code (2 atoms): 101 s on 16 vCPUs (Intel Xeon).", "search for the stack's forms with the learned potentials PET-MAD-XS and PET-MAD, 2 runs (206 atoms): 857 to 891 s each on 16 vCPUs (AMD EPYC).", "r²SCAN relaxation of the stack, in our DFT code, 4 runs (205 to 206 atoms): 51 to 118 s each on one H100.", "r²SCAN single point of a strained bulk crystal, in our DFT code (2 atoms): 32 s on 16 vCPUs (AMD EPYC).", "r²SCAN single point, in our DFT code, 2 runs (131 to 206 atoms): 87 to 171 s each on one H100.", "r²SCAN relaxation of one of the parted halves, in our DFT code (131 atoms): 24 s on one H100.", "PBEsol relaxation of a bulk crystal, in our DFT code (2 atoms): 10 s on 8 vCPUs (AMD EPYC).", "PBEsol single point, in our DFT code (131 atoms): 997 s on 32 vCPUs (AMD EPYC).", "RPBE relaxation of a bulk crystal, in our DFT code (2 atoms): 7 s on 8 vCPUs (AMD EPYC).", "RPBE single point, in our DFT code, 2 runs (131 to 206 atoms): 65 to 79 s each on one H100.", "r²SCAN relaxation of one of the parted halves, in our DFT code (75 atoms): 242 s on 16 vCPUs (Intel Xeon 6975P-C).", "r²SCAN single point, in our DFT code (75 atoms): 2,927 s on 16 vCPUs (AMD EPYC 9755).", "PBEsol single point, in our DFT code (75 atoms): 760 s on 16 vCPUs (Intel Xeon 6975P-C).", "RPBE single point, in our DFT code (75 atoms): 1,269 s on 16 vCPUs (Intel Xeon 6975P-C).", "PBEsol single point, in our DFT code (206 atoms): 87 s on one H100.", "r²SCAN transmission in our DFT code (371 atoms): 267 s on one H100.", "PBEsol transmission in our DFT code (371 atoms): 204 s on one H100.", "LAK transmission in our DFT code (371 atoms): 318 s on one H100."]}